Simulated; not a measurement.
{"material": "amorphous SiO₂/largely crystalline HfO₂ with an oxide layer of 75% Ba and 25% Gd", "family": "dipole layers between amorphous silica and largely crystalline hafnia", "design": {"dopant": "Gd", "codopant": "Ba", "share": 75}, "added_cations_1e14_per_cm2": {"Ba": 5.44, "Gd": 1.81}, "method": "Learned potentials made this structure. NEP89 quenched the two films, and PET-MAD relaxed them, and then, with every mass set to 25 u, melted the middle of the stack at 5000 K, held it at 3200 K for 4.5 ps, cooled it to 1400 K in 9 ps and then to 100 K, and relaxed it. r²SCAN in VASP at 420 eV (PAW, Γ point, dipole correction) then relaxed it for up to 12 steps, towards 0.12 eV/Å. Atoms tagged 0 stayed where the potentials put them, and those tagged 2 moved as one body. A threshold shift is the vacuum step of a blank, which is the same stack with a layer of HfO₂, less this stack's. The learned potential is poor for open 4f shells, so it melted Y in place of Gd, and only the DFT relaxation tells the two apart. There Gd is trivalent, with its 4f electrons held in the core, so their levels are left out of the gap. Our DFT code has no PAW file of Eu, Gd or Yb with 4f in the core, so VASP calculated these cells. The undoped ones are our DFT code's.", "check_against_measurements": "This method missed its check: for six elements, differences between mean shifts were 0.32 V off, where 0.25 was allowed and predicting no change gives 0.44. That supports a large change's direction, and not its size. The other quantities are unchecked. No measured shift was compared for Ba. Measured with Gd alone, in other stacks: about −0.35 V from a cap of unknown dose, though +0.11 V without the gate's silicon overlayer (Caraveo-Frescas et al., Applied Physics Letters, 2012).", "limits": "There is no silicon channel, gate metal or fixed charge, and the layer was put at the interface by hand. The potentials have no explicit long-range electrostatics. PET-MAD's energies favour large dipoles more than r²SCAN's do, so it probably exaggerates differences between layers. The slab's free faces can set its gap. The melt's height is fixed by an assumed volume for each oxide, which the added thickness mostly repeats.", "note": "This is one small glass. Its step scatters from glass to glass by 0.6 to 1.2 V, depending on the layer, so only the mean of many is a prediction. A state's shares are of its weight inside VASP's PAW spheres, and another division would give other shares.", "zero_of_the_shifts": "The blank only adds HfO₂ to HfO₂, which should shift nothing, yet its vacuum step lies 0.26 ± 0.05 V from that of the stack with no layer, for an unknown cause. So the zero of these shifts is unsure by about that much, and those from the blank were mostly more negative than the measured ones.", "threshold_shift_of_all_cells_V": {"mean": -1.005, "standard_error": 0.079, "cells": 126, "mean_from_the_stack_with_no_layer": -0.74}, "r2SCAN": {"vacuum_step_hafnia_less_silica_eV": 1.136, "slab_gap_eV": 3.03, "highest_filled_state_shares": {"Si": 0.0, "O": 0.92, "Hf": 0.08, "Ba": 0.0, "Gd": 0.0}, "lowest_empty_state_shares": {"Si": 0.43, "O": 0.56, "Hf": 0.0, "Ba": 0.01, "Gd": 0.0}, "threshold_shift_V": -2.402, "largest_force_left_eV_per_angstrom": 1.186, "dopants": {"Ba": {"effective_coordination_number": 5.02, "oxygen_bond_angstrom": 2.665, "share_of_its_oxygens_on_Si": 0.52, "share_of_its_oxygens_on_Hf": 0.52}, "Gd": {"effective_coordination_number": 4.85, "oxygen_bond_angstrom": 2.269, "share_of_its_oxygens_on_Si": 0.44, "share_of_its_oxygens_on_Hf": 0.56}}, "Si_O_Si_bridges": 43, "oxygens_on_one_Si": 10, "O_O_bonds": 0}, "structure_from_the_learned_potentials": {"cell_angstrom": [10.5, 10.5, 30.0], "elements": "Si O Si O O O O O O Si O O Si O O O Si O O O Si O O O Si O O O O O Si O Si Si Si Si Si Si O O O O O Si Si O O O Si O O Si O Si Si O O Si O Si O O O O Si O O O O O Si O O O O Hf O O O O Hf O O Hf O Hf Hf O O O O O Hf O Hf O Hf O Hf Hf Hf O Hf O Hf O Hf O Hf O O Hf O O Hf O Hf O O O O O O Hf Hf Hf Hf O O O O Hf O O O O O O O O O Hf O O O O Ba O O O Ba O Gd Ba Ba O Ba O O Gd Ba", "tags": "11010110011110111000000011111010111100011100100100101001100110111001000112222112122212121111211211121212221122211211221112111221122222221111221211111111111111111", "positions_angstrom": [[8.821, 0.327, 10.884], [8.962, 0.693, 12.438], [9.562, 9.841, 6.771], [0.096, 8.061, 12.293], [8.583, 8.67, 6.162], [10.233, 3.958, 11.947], [1.654, 2.307, 12.85], [3.155, 3.699, 8.326], [9.185, 4.072, 6.066], [3.719, 5.119, 11.749], [2.733, 10.403, 10.482], [10.19, 10.072, 10.484], [7.629, 8.268, 9.991], [2.905, 9.26, 8.058], [4.097, 8.156, 10.221], [7.26, 4.378, 12.544], [2.8, 9.057, 9.69], [1.441, 1.63, 7.761], [7.373, 2.01, 6.245], [2.531, 6.176, 7.776], [7.741, 3.559, 6.697], [5.068, 5.57, 8.055], [2.299, 7.861, 5.835], [6.284, 1.317, 8.517], [1.347, 2.212, 14.521], [1.418, 3.042, 10.139], [9.18, 7.695, 10.2], [4.58, 3.829, 12.242], [7.868, 0.73, 14.732], [8.574, 0.166, 7.787], [9.272, 0.445, 14.001], [7.752, 3.458, 8.352], [5.057, 7.778, 11.495], [7.152, 2.338, 9.412], [6.134, 3.354, 12.145], [6.413, 1.411, 14.502], [7.122, 0.737, 7.26], [2.515, 6.272, 6.158], [0.587, 4.054, 7.781], [1.234, 3.65, 15.165], [6.277, 3.075, 10.514], [3.659, 5.396, 10.174], [2.121, 0.061, 5.857], [1.067, 1.28, 6.192], [0.203, 8.161, 13.929], [4.037, 5.784, 5.681], [10.129, 0.573, 5.858], [1.416, 8.128, 9.985], [3.575, 5.255, 8.61], [0.416, 9.106, 7.282], [5.258, 0.348, 14.892], [7.108, 8.424, 6.861], [9.757, 9.465, 14.348], [5.492, 5.781, 6.495], [1.964, 9.177, 6.732], [1.7, 8.495, 14.393], [5.247, 8.872, 12.617], [1.657, 3.068, 8.498], [7.347, 8.009, 8.421], [1.23, 3.49, 11.737], [7.601, 9.794, 10.532], [6.373, 9.893, 6.702], [6.567, 7.365, 10.827], [2.202, 4.761, 12.153], [0.056, 8.502, 10.742], [0.985, 2.749, 5.483], [1.237, 5.369, 5.61], [8.473, 1.717, 10.122], [6.233, 7.219, 6.229], [6.572, 4.59, 6.169], [0.334, 4.105, 6.18], [6.227, 2.606, 15.55], [5.648, 7.002, 18.801], [2.211, 8.409, 22.696], [0.448, 3.475, 24.511], [3.96, 7.295, 22.983], [5.705, 5.888, 22.497], [0.486, 1.777, 20.914], [3.928, 1.824, 20.859], [7.464, 0.668, 24.448], [5.718, 0.512, 20.287], [3.956, 3.479, 24.51], [0.454, 0.666, 24.454], [3.953, 2.044, 22.985], [7.615, 8.244, 16.894], [0.46, 7.292, 22.99], [9.189, 5.569, 20.293], [7.451, 3.478, 24.507], [7.401, 1.74, 20.787], [7.471, 7.126, 20.808], [2.159, 1.778, 18.832], [9.667, 4.425, 18.668], [9.202, 4.628, 24.084], [3.718, 8.393, 16.851], [5.776, 5.846, 20.428], [2.198, 0.632, 22.5], [9.134, 0.469, 20.33], [2.244, 7.013, 18.89], [3.736, 3.071, 19.174], [2.201, 4.627, 24.085], [0.415, 8.337, 19.176], [5.703, 3.16, 22.69], [9.118, 7.055, 16.664], [3.952, 5.919, 24.451], [0.449, 2.042, 22.982], [3.966, 8.727, 24.511], [7.395, 8.407, 19.055], [0.433, 7.023, 20.778], [5.704, 4.629, 24.079], [7.459, 8.728, 24.509], [5.71, 8.412, 22.688], [3.977, 8.344, 18.986], [7.332, 4.662, 20.082], [9.202, 5.888, 22.504], [2.187, 5.711, 20.413], [5.248, 1.72, 18.59], [9.212, 9.88, 24.08], [9.213, 8.41, 22.696], [4.127, 4.618, 20.358], [5.707, 9.56, 18.689], [3.928, 9.806, 20.451], [0.464, 8.724, 24.517], [2.053, 4.32, 18.879], [2.18, 0.377, 20.368], [0.441, 3.06, 19.344], [7.455, 2.044, 22.978], [5.712, 9.877, 24.08], [9.488, 1.72, 18.795], [0.472, 9.788, 20.622], [5.707, 0.635, 22.497], [7.45, 5.92, 24.456], [7.459, 7.295, 22.984], [3.956, 0.668, 24.453], [2.201, 3.156, 22.699], [9.208, 0.634, 22.493], [2.196, 5.884, 22.501], [0.454, 8.01, 17.062], [2.09, 9.58, 18.648], [3.935, 7.108, 20.84], [7.378, 9.793, 20.542], [0.454, 5.917, 24.461], [2.211, 9.877, 24.085], [8.3, 5.355, 16.349], [9.202, 3.162, 22.691], [9.162, 6.973, 18.77], [9.195, 9.469, 18.875], [9.15, 4.254, 14.35], [9.972, 6.914, 14.667], [4.044, 3.663, 17.24], [2.39, 1.157, 15.24], [7.555, 3.255, 17.926], [4.447, 6.453, 12.304], [1.927, 9.436, 16.375], [5.712, 8.294, 15.241], [8.671, 5.065, 10.475], [10.322, 1.538, 14.563], [2.323, 5.533, 16.613], [6.183, 1.91, 12.937], [0.435, 4.497, 20.83], [4.393, 1.743, 16.499], [3.618, 0.366, 12.641]]}, "structure_after_r2SCAN": {"cell_angstrom": [10.5, 10.5, 30.0], "elements": "Si O Si O O O O O O Si O O Si O O O Si O O O Si O O O Si O O O O O Si O Si Si Si Si Si Si O O O O O Si Si O O O Si O O Si O Si Si O O Si O Si O O O O Si O O O O O Si O O O O Hf O O O O Hf O O Hf O Hf Hf O O O O O Hf O Hf O Hf O Hf Hf Hf O Hf O Hf O Hf O Hf O O Hf O O Hf O Hf O O O O O O Hf Hf Hf Hf O O O O Hf O O O O O O O O O Hf O O O O Ba O O O Ba O Gd Ba Ba O Ba O O Gd Ba", "tags": "11010110011110111000000011111010111100011100100100101001100110111001000112222112122212121111211211121212221122211211221112111221122222221111221211111111111111111", "positions_angstrom": [[8.804, 0.448, 10.892], [8.876, 0.907, 12.411], [9.562, 9.841, 6.771], [-0.014, 8.162, 12.319], [8.583, 8.67, 6.162], [10.113, 4.261, 11.831], [1.485, 2.59, 12.77], [3.155, 3.699, 8.326], [9.185, 4.072, 6.066], [3.644, 5.316, 11.737], [2.685, 10.545, 10.44], [10.174, 10.182, 10.522], [7.611, 8.365, 9.997], [2.905, 9.26, 8.058], [4.094, 8.294, 10.2], [7.145, 4.614, 12.366], [2.782, 9.164, 9.708], [1.441, 1.63, 7.761], [7.373, 2.01, 6.245], [2.531, 6.176, 7.776], [7.741, 3.559, 6.697], [5.068, 5.57, 8.055], [2.299, 7.861, 5.835], [6.284, 1.317, 8.517], [1.127, 2.692, 14.414], [1.366, 3.154, 10.113], [9.169, 7.809, 10.162], [4.491, 4.023, 12.233], [7.741, 0.955, 14.699], [8.574, 0.166, 7.787], [9.165, 0.753, 13.994], [7.752, 3.458, 8.352], [5.012, 7.969, 11.518], [7.095, 2.382, 9.421], [6.036, 3.532, 12.086], [6.314, 1.698, 14.509], [7.122, 0.737, 7.26], [2.515, 6.272, 6.158], [0.587, 4.054, 7.781], [0.92, 4.168, 14.925], [6.16, 3.128, 10.465], [3.69, 5.504, 10.145], [2.121, 0.061, 5.857], [1.067, 1.28, 6.192], [0.12, 8.404, 13.943], [4.037, 5.784, 5.681], [10.129, 0.573, 5.858], [1.405, 8.236, 10.031], [3.575, 5.255, 8.61], [0.416, 9.106, 7.282], [5.085, 0.732, 14.857], [7.108, 8.424, 6.861], [9.792, 9.807, 14.254], [5.492, 5.781, 6.495], [1.964, 9.177, 6.732], [1.641, 8.682, 14.368], [5.17, 9.107, 12.596], [1.657, 3.068, 8.498], [7.347, 8.009, 8.421], [1.101, 3.746, 11.657], [7.6, 9.902, 10.5], [6.373, 9.893, 6.702], [6.519, 7.518, 10.85], [2.096, 5.01, 12.028], [0.029, 8.607, 10.768], [0.985, 2.749, 5.483], [1.237, 5.369, 5.61], [8.441, 1.809, 10.095], [6.233, 7.219, 6.229], [6.572, 4.59, 6.169], [0.334, 4.105, 6.18], [6.162, 2.976, 15.467], [5.255, 8.198, 18.497], [1.755, 9.632, 22.373], [-0.008, 4.699, 24.188], [3.504, 8.518, 22.659], [5.25, 7.112, 22.174], [0.008, 3.025, 20.563], [3.417, 3.041, 20.542], [7.008, 1.892, 24.124], [5.3, 1.668, 20.051], [3.5, 4.703, 24.186], [-0.001, 1.89, 24.13], [3.498, 3.268, 22.661], [7.42, 9.067, 16.746], [0.004, 8.516, 22.666], [8.765, 6.791, 20.08], [6.996, 4.702, 24.184], [6.975, 2.955, 20.493], [6.978, 8.358, 20.538], [1.662, 2.951, 18.537], [9.374, 5.85, 17.974], [8.747, 5.851, 23.761], [3.374, 9.422, 16.677], [5.36, 7.04, 20.122], [1.743, 1.855, 22.176], [8.698, 1.727, 20.013], [1.84, 8.188, 18.623], [3.291, 4.184, 18.803], [1.746, 5.85, 23.761], [-0.049, 9.529, 18.923], [5.248, 4.383, 22.366], [8.777, 7.62, 16.718], [3.497, 7.142, 24.127], [-0.006, 3.265, 22.659], [3.51, 9.951, 24.188], [7.008, 9.602, 18.751], [0.039, 8.223, 20.513], [5.249, 5.852, 23.755], [7.004, 9.951, 24.186], [5.255, 9.635, 22.364], [3.552, 9.498, 18.732], [6.982, 5.909, 19.74], [8.747, 7.111, 22.18], [1.788, 6.891, 20.076], [4.918, 2.892, 18.46], [8.757, 11.104, 23.757], [8.758, 9.633, 22.372], [3.764, 5.81, 19.87], [5.28, 10.777, 18.327], [3.487, 11.014, 20.133], [0.009, 9.948, 24.193], [1.67, 5.483, 18.529], [1.725, 1.584, 20.075], [-0.008, 4.279, 18.919], [7.0, 3.267, 22.655], [5.257, 11.1, 23.756], [8.995, 3.021, 18.465], [0.019, 11.016, 20.325], [5.252, 1.859, 22.174], [6.995, 7.144, 24.133], [7.004, 8.518, 22.66], [3.501, 1.892, 24.129], [1.745, 4.379, 22.376], [8.753, 1.858, 22.169], [1.74, 7.107, 22.178], [-0.06, 8.908, 16.9], [1.646, 10.728, 18.343], [3.525, 8.271, 20.531], [6.964, 11.009, 20.216], [-0.002, 7.14, 24.138], [1.756, 11.101, 23.761], [7.586, 6.322, 15.943], [8.746, 4.386, 22.367], [8.692, 8.231, 18.721], [8.776, 10.726, 18.563], [8.854, 4.837, 14.358], [9.904, 7.234, 14.795], [3.641, 4.386, 16.806], [2.244, 1.748, 15.138], [7.018, 4.381, 17.695], [4.339, 6.66, 12.298], [1.489, 10.233, 16.117], [5.455, 8.53, 15.387], [8.515, 5.204, 10.351], [10.176, 1.889, 14.542], [1.937, 6.366, 16.162], [6.141, 2.14, 12.915], [-0.062, 5.686, 20.386], [4.215, 2.26, 16.442], [3.513, 0.609, 12.67]]}, "run_times": ["melt and quench of 2 cells with the learned potential PET-MAD, 64 runs (161 atoms): 1,948 to 7,378 s each on 4 vCPUs (AMD EPYC, Intel Xeon).", "r²SCAN relaxation in VASP, 126 runs (161 atoms): 1,208 to 7,001 s each on 16 vCPUs (AMD EPYC, Intel Xeon).", "HSE06 single point in VASP, 4 runs (161 atoms): 1,937 to 2,268 s each on 16 vCPUs (AMD EPYC)."]}